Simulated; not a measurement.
{"formula": "ZnSbF7", "space_group": "Imma", "property": "refractive index and optical absorption", "method": {"name": "r²SCAN by independent particles, moved to HSE06's gap, without excitons, local fields, phonons or spin–orbit coupling", "program": "dft", "known_error": "In our tests on 54 crystals with direct gaps over 1.2 eV, it missed the refractive index measured below the gap by 3% on average, while Abbe numbers were about a quarter too high, and absorption near the edge was often only half the measured."}, "notes": ["If p, d or f levels of Sb form a band edge, spin–orbit coupling mixes them, which can brighten a weak or forbidden transition, though not one that parity forbids, and can shrink the spread between polarisations.", "The onsets rest on HSE06's gap, which is too narrow in such halides, and leave out excitons, which lower a real edge and so take back part of that error. In our tests on five, that gap lay from 1.5 eV under the measured edge of absorption to 0.3 above it.", "The remaining notes are on the crystal's structure and ground state.", "The gap of a halide in r²SCAN is typically 25 to 35% too narrow, by our tests."], "values": {"refractive_index_at_long_wavelengths": 1.4, "electronic_permittivity": 1.97, "refractive_index_at_589_nm": 1.41, "birefringence_at_long_wavelengths": 0.006, "birefringence_at_589_nm": 0.006, "abbe_number": 77, "onset_of_direct_absorption_at_1_per_μm_eV": 6.76, "onset_above_band_gap_eV": 1.04, "onset_of_direct_absorption_at_10_per_μm_eV": 7.47, "direct_absorption_at_589_nm_per_μm": 0, "efficiency_of_an_ideal_solar_cell_0.5_μm_thick_by_direct_absorption_percent": 0.0}, "structure": {"cell": {"a": 7.205, "b": 11.251, "c": 7.011}, "sites": [["Zn", "4c", 0.25, 0.25, 0.25], ["Sb", "4a", 0, 0, 0], ["F", "4e", 0, 0.25, 0.3286], ["F", "8h", 0, 0.0364, 0.7412], ["F", "16j", 0.1875, 0.118, 0.0432]], "relaxed_in": "r²SCAN", "starting_structure": "a guess, made by putting other elements into another crystal's structure, and relaxing or resizing it with learned potentials"}, "ground_state": {"method": "r²SCAN", "program": "dft", "energy_above_hull_meV_per_atom": 3, "magnetic_order": "none"}, "notes_on_the_results": {"notes": ["Every transition is moved up by 1.67 eV, which makes the least direct gap 5.72 eV, as in HSE06. That is also its band gap.", "The transition across r²SCAN's least direct gap, at Γ, is forbidden or nearly so: its Kane energy 2|p|²/m is under 0.01 eV. The first transition at that point whose mean Kane energy is 1 eV or more lies 2.04 eV higher.", "Direct absorption that is under 1 per μm, but can still matter in a thick piece, begins at the least direct gap of 5.72 eV.", "Some polarisation reaches 1 per μm at 6.62 eV, and at 6.87 eV all of them do, a spread of 0.24 eV. By axis, it is first reached at 6.62 eV along a, 6.87 eV along b and 6.76 eV along c.", "Up to 13 eV, the mean ε₂, smoothed, has peaks of 0.92 at 9.3 eV, 0.88 at 10.8 eV, 1.4 at 11.8 eV and 1.5 at 12.7 eV."]}, "run_times": {"this_property": ["HSE06 single point with band energies (18 atoms, 3×3×3 k-mesh, bands at 2 k-points): 22 s on 16 vCPUs (AMD EPYC).", "r²SCAN single point with independent-particle optics, 2 runs (18 atoms, 72 k-points): 20 s (1 k-point for the optics, 33 empty bands) and 7.5 min (59 empty bands) on 4 vCPUs (AMD EPYC).", "Together these used 37 vCPU-minutes."]}}